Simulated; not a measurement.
{"formula": "Ba3Cu4Si2", "space_group": "C2/m", "property": "optical response and colour of a metal", "method": {"name": "r²SCAN", "program": "dft", "known_error": "In our tests on 21 metals, its reflectance near 633 nm missed the measured one by 4 percentage points in the median, but by 19 to 28 in copper, TiN and AuAl₂, and in an earlier test by 38 in VN."}, "notes": ["The spectrum is that of independent particles, without local fields or spin–orbit coupling. The free electrons' damping isn't calculated, but taken as 0.1 eV. The transitions between bands are smeared by 0.1 eV, and their lifetimes, which would smooth peaks and dips, are left out.", "A reflectance is a flat surface's at normal incidence, and the colour is that of its mirror reflection in daylight. They and ε are means over polarisations. The film is free-standing and has that mean ε, and the sunlight is AM1.5G. The sphere is far smaller than the wavelength, and a value for a range is a mean over photon energy.", "r²SCAN puts the filled d bands of Cu too high, so any transitions from them begin too low, in a true metal by some tenths of an eV.", "The lowest plasmon is taken as the first energy at which ε₁ rises through zero with an ε₂ under 2, or under 5 if that zero is sharp. The strongest peak of energy loss can lie far higher. Over 8 eV ε₁ often grazes zero, so the plasmon can be many eV wide, and another zero could have counted. Its energy hasn't been tested against measurement."], "values": {"unscreened_plasma_energy_of_free_electrons_eV": 3.2, "least_unscreened_plasma_energy_over_polarisations_eV": 1.63, "polarisation_of_plasmon_and_onset": "in the direction in which the crystal conducts best", "lowest_plasmon_eV": 10.26, "interband_onset_eV": null, "reflectance_percent": {"450 nm": 44, "550 nm": 49, "633 nm": 52, "650 nm": 52}, "permittivity_at_633_nm": {"ε1": -1.2, "ε2": 14}, "interband_ε2": {"0.5 eV": 46, "0.75 eV": 25, "1 eV": 18, "1.25 eV": 22, "1.5 eV": 18, "2 eV": 13, "3 eV": 7.6, "5 eV": 4.9}, "plasmonic_quality_−ε1/ε2_at_633_nm": 0.09, "colour_CIELAB": {"L*": 76, "a*": 0, "b*": 5, "C*": 5}, "sunlight_absorbed_by_an_opaque_piece_percent": 47, "daylight_through_a_10_nm_film_percent": 37, "width_of_hyperbolic_range_eV": 0.0, "absorption_of_a_small_sphere_in_water_um2_per_um3": {"400 to 700 nm": 24, "700 to 1350 nm": 6.0}, "mean_interband_ε2_from_800_to_2500_nm": 23}, "structure": {"cell": {"a": 11.543, "b": 4.227, "c": 9.061, "beta": 99.73}, "sites": [["Ba", "2a", 0, 0, 0], ["Ba", "4i", 0.3888, 0, 0.612], ["Cu", "4i", 0.1277, 0, 0.6981], ["Cu", "4i", 0.2644, 0, 0.9374], ["Si", "4i", 0.3065, 0, 0.2083]], "relaxed_in": "r²SCAN", "starting_structure": "a calculated one from the Alexandria database"}, "ground_state": {"method": "r²SCAN", "program": "dft", "energy_above_hull_meV_per_atom": 47, "magnetic_order": "none"}, "notes_on_the_results": {"notes": ["The free electrons' plasma energy is 3.20 eV (4.9 along b, 2.0 at 20° from c and 1.6 at 11° from a). The plasmon is given for light polarised in the direction in which the crystal conducts best. That polarisation's ε₁ first rises through zero at 3.32 eV, but with an ε₂ of 5.8 that is too damped to count as a plasmon. The lowest zero that is sharp, or has little loss, is the plasmon at 10.26 eV.", "Up to 8 eV, the mean ε₂ of the transitions between bands has a local peak of 8.8 at 3.7 eV. For light polarised in the direction in which the crystal conducts best, the ε₂ of the transitions between bands is already over 1 at 0.3 eV, the lowest energy that is looked at, so no onset is given. A clear window, in which it stays under 1 just above the plasmon, is looked for only where the plasmon lies under 5 eV.", "At 633 nm, by axis, ε is −6.6 + 16i at 30° from c, −4.5 + 11i along b and 7.4 + 14i at 20° from a. Depending on the polarisation, the reflectance runs from 42 to 59%, a contrast of 18 points by the unrounded values.", "Between 0.5 and 5 eV, a small sphere of it in water absorbs with its most prominent peak at 3.12 eV, where its cross-section for each volume is 40 μm² per μm³ and ε is −1.4 + 5.9i for the polarisation that absorbs most. By 5 eV that cross-section has risen further, to 97. The sphere's plasmon needs ε₁ near −3.5 and a small ε₂.", "From 0.3 eV, the lowest energy that is looked at, to 3.31 eV, ε₁ is negative for one polarisation and positive for another, and that is the widest of several such stretches. But to count as hyperbolic it has to be larger in size than ε₂ in both, and no such range is 0.05 eV wide. Within that stretch it comes nearest at 1.01 eV, where ε is −26 + 16i along b and 9.8 + 9.8i at 18° from a."]}, "run_times": {"this_property": ["r²SCAN single point with independent-particle optics (9 atoms, 300 k-points, 135 bands, k·p interpolation between the k-points): 2.8 min on 4 vCPUs (AMD EPYC)."]}}